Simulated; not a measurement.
{"material": "amorphous La₅₃Si₃₀Ta₁₇ oxide", "nominal_atomic_percent": {"La": 18.79, "O": 64.54, "Si": 10.64, "Ta": 6.03}, "how_its_cells_were_made": "The learned potential PET-MAD-S 1.6 cooled 6 melts of about 100 atoms (starting temperature 3800 to 4100 K) at 84 to 91 K/ps, with its pressure corrected to DFT's, to 45% of their starting temperature, and then to 300 K in a few ps. VASP, in r²SCAN+rVV10 without spin, then relaxed each glass's atoms and volume at 0 K. Springs kept the hot anions from pairing. So fast a quench leaves more disorder than a real glass has, and the composition may really crystallise or unmix.", "cell": "Number 4 of 6. One cell's values scatter about the glass's.", "atoms_in_the_cell": {"La": 18, "O": 62, "Si": 10, "Ta": 6}, "structure": {"method": "A learned potential's quench, last relaxed in r²SCAN+rVV10 by our DFT code.", "cubic_cell_side_angstrom": 11.158, "positions_angstrom": {"La": [[8.11, 1.61, 5.82], [5.8, 10.4, 9.57], [5.54, 5.56, 7.71], [4.55, 3.08, 10.77], [8.4, 2.69, 10.03], [0.78, 2.07, 5.09], [1.64, 11.03, 8.26], [0.52, 3.83, 8.32], [8.36, 7.02, 9.44], [10.06, 0.27, 2.56], [1.6, 9.2, 4.44], [8.77, 8.3, 5.67], [9.9, 4.03, 2.79], [2.52, 9.33, 0.51], [10.01, 7.55, 2.24], [1.8, 5.73, 0.27], [6.53, 5.07, 4.11], [4.59, 0.37, 4.86]], "O": [[5.06, 1.34, 2.48], [1.22, 6.0, 9.1], [9.46, 4.88, 8.53], [7.49, 0.19, 2.2], [6.0, 6.54, 0.81], [6.56, 7.47, 4.79], [10.72, 8.15, 4.35], [0.85, 8.66, 9.75], [3.29, 2.39, 5.01], [6.46, 1.76, 0.05], [0.48, 4.47, 4.29], [4.58, 5.31, 10.03], [10.97, 5.65, 1.37], [2.99, 1.65, 0.92], [6.12, 4.0, 1.52], [3.65, 7.44, 11.12], [9.75, 1.94, 4.08], [2.07, 3.48, 10.51], [5.83, 9.28, 2.97], [4.53, 6.91, 3.32], [4.66, 4.74, 5.47], [2.11, 4.39, 6.24], [10.04, 7.86, 7.91], [10.43, 10.62, 8.84], [7.34, 4.0, 6.32], [0.32, 2.22, 1.8], [2.12, 7.7, 2.34], [3.55, 9.59, 8.94], [8.95, 5.65, 4.83], [8.06, 5.67, 2.17], [2.94, 5.15, 2.2], [7.72, 4.97, 10.73], [5.65, 9.68, 7.29], [3.02, 10.65, 6.35], [3.08, 10.74, 2.7], [9.45, 0.08, 0.17], [2.21, 6.46, 4.57], [1.67, 8.62, 6.99], [0.54, 11.14, 4.22], [5.94, 7.53, 9.56], [9.42, 8.3, 11.12], [4.02, 7.14, 7.26], [4.21, 8.9, 4.99], [9.07, 10.49, 6.57], [6.93, 10.91, 4.69], [10.01, 3.32, 6.47], [10.83, 2.52, 10.16], [7.12, 2.79, 3.71], [8.05, 9.58, 9.0], [0.15, 9.54, 1.29], [5.76, 1.57, 6.57], [8.64, 2.58, 1.35], [8.2, 0.99, 8.37], [4.0, 3.32, 7.49], [1.14, 1.82, 7.36], [6.18, 3.22, 8.77], [1.16, 0.17, 10.7], [8.53, 9.29, 3.28], [4.51, 1.24, 8.98], [7.76, 6.48, 7.21], [0.28, 6.08, 6.52], [4.46, 10.71, 0.47]], "Si": [[2.95, 6.48, 3.07], [5.02, 6.75, 10.66], [1.2, 5.44, 5.34], [5.29, 8.14, 4.06], [8.92, 10.69, 8.18], [7.02, 5.28, 0.98], [7.17, 10.16, 3.28], [3.57, 3.67, 5.94], [5.21, 2.24, 7.91], [3.91, 0.51, 1.67]], "Ta": [[8.93, 4.91, 6.61], [0.67, 7.52, 8.14], [10.43, 9.84, 10.72], [3.96, 9.0, 7.15], [1.1, 1.99, 0.15], [6.92, 2.05, 1.94]]}}, "density": {"method": "The volume that VASP's r²SCAN+rVV10 gave after the learned potential's quench.", "known_error": "It was 4% from the measured density (root mean square) in 45 oxide glasses and dense films.", "g_per_cm3": 5.81}, "thermal_conductivity": {"method": "Calculated by the harmonic theory of Allen and Feldman, in r²SCAN+rVV10 without spin, by our plane-wave PAW DFT code. That relaxed the cell's atoms again at its volume, to 0.003 eV/Å, and found its force constants by perturbation theory, at 500 eV and Γ. They were interpolated to 4×4×4 wavevectors, with the long-ranged forces of the Born charges. A mode's diffusivity sums its couplings to the others by the heat flux, and we gave that sum's delta function a Gaussian's standard deviation of 1.1 meV, which is four spacings of the lower half of the modes. The modes have Bose–Einstein statistics, and the structure is frozen at every temperature. Anharmonicity, the long free paths of sound waves, any electrons' heat and a film's interfaces are left out.", "known_error": "It usually reads low, and it failed its check on films. For about 55 bulk oxide glasses at room temperature, it gave a median 0.8 of the measured value, and 0.65 to 1.1 for eight in ten. About a quarter of those were measured as diffusivities, which we multiplied by our own heat capacities. For 19 oxide and nitride films the median was 0.8 too, but that range was 0.5 to 1.6, and it predicted the changes between one laboratory's films no better than assuming none. In–Zn and In–Ga–Zn oxides read 0.45 to 0.75, and no oxide of Hf or Zr could be checked. Other temperatures are nearly unchecked, and the cold values can be much lower still, as Si₃N₄'s was at 100 K.", "at_300_k_w_per_m_k": 0.622, "along_x_y_and_z_at_300_k_w_per_m_k": [0.638, 0.643, 0.586], "by_temperature_w_per_m_k": {"100 K": 0.349, "150 K": 0.458, "200 K": 0.533, "250 K": 0.585, "300 K": 0.622, "400 K": 0.669, "500 K": 0.696, "600 K": 0.712}}, "dielectric_response": {"method": "Perturbation theory in r²SCAN+rVV10 by our DFT code, on a shifted 2×2×2 mesh, with the ions' part from the harmonic modes at Γ. One soft mode can dominate that part in a cell.", "known_error": "These weren't themselves checked against measurements. In 356 oxide cells both constants were a median 2% above those of a method in VASP, whose static constant erred by about 25% against measured oxides. That one was 1.6 to 1.8 times too high for five of nine films with much La or Zr, and only 0.4 to 0.6 of the four highest measured constants, those of Nb₂O₅, SrTa₂O₆, LaLuO₃ and a bismuth borate.", "electronic_dielectric_constant": 3.68, "static_dielectric_constant": 16.3, "mean_born_charges_e": {"La": 4.14, "O": -2.24, "Si": 3.31, "Ta": 5.19}}, "run_times": ["r²SCAN+rVV10 relaxation, perturbation theory with a field and Allen–Feldman sums in our DFT code (96 atoms): 521 s on 16 vCPUs (AMD EPYC)."]}